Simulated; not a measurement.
{"formula": "Ca2Ga2SiO6(OH)2", "space_group": "I-42m", "property": "large polarons", "method": {"name": "r²SCAN, by Fröhlich's model and Feynman's solution of it, from the band masses, the Born charges and the vibrations at Γ", "program": "dft", "known_error": "In our tests on six simple semiconductors and halides, the electrons' coupling lay within 20% of the value that follows from measurements in five (listed by Devreese, arXiv:cond-mat/0004497) and was half of it in CuCl (whose measured phonon we took from memory), and holes, edges of d or f bands and compounds of Pb, Bi or Po weren't tested."}, "notes": ["Masses are in electron masses, at the polar phonons' energy from each band edge, and α is the Fröhlich coupling. The model leaves out short-range forces, which can trap a carrier whatever its α.", "Here k is in the reciprocal vectors of the cell that is given.", "The remaining notes are on the crystal's structure and ground state.", "The gap in r²SCAN is typically 20 to 30% too narrow, by our tests."], "values": {"electron_frohlich_coupling": 2.14, "electron_polaron_binding_meV": 148, "electron_polaron_mass_m_e": 0.72, "hole_frohlich_coupling": null, "hole_polaron_binding_meV": null, "hole_polaron_mass_m_e": null, "mean_longitudinal_polar_phonon_meV": 67}, "structure": {"cell": {"a": 8.935, "c": 8.91}, "sites": [["Ca", "8i", 0.1399, 0.1399, 0.3576], ["Ga", "8f", 0.2559, 0, 0], ["H", "8i", 0.1845, 0.1845, 0.6591], ["Si", "4d", 0, 0.5, 0.25], ["O", "8i", 0.1145, 0.1145, 0.6172], ["O", "8i", 0.1497, 0.1497, 0.0896], ["O", "16j", 0.0867, 0.3763, 0.8536]], "relaxed_in": "r²SCAN", "starting_structure": "a calculated one from the Materials Project"}, "ground_state": {"method": "r²SCAN", "program": "dft", "energy_above_hull_meV_per_atom": 0, "magnetic_order": "none"}, "notes_on_the_results": {"notes": ["ε∞ is 2.88 and ε₀ is 7.52, and 1/ε∞ − 1/ε₀, as a mean over directions, is 0.214. The longitudinal polar modes that screen most lie between 34 and 122 meV. One mean stands for them only roughly.", "Electrons, at Γ: the conductivity mass is 0.47, and α uses ⟨√m⟩² = 0.46. Summed over the polar modes, α is 2.14, and with a mean phonon of 67 meV the length √(ħ/2mω) is 11.0 Å. The polaron is bound by 148 meV, and its mass is 0.72.", "Holes, at a point near k = (0.33, 0, 0): the conductivity mass is 14, and α uses ⟨√m⟩² = 16. Summed over the polar modes, α is 12.60, and with a mean phonon of 67 meV the length √(ħ/2mω) is 1.9 Å. The polaron is bound by 1330 meV, and its mass is 5500. By direction and band, the masses run from about 6.3 to 29 or more, so one mass stands for them only roughly. The polaron's binding and mass are unsure, since so strongly coupled a carrier may well trap itself and hop, which a large polaron's model doesn't describe. Many carriers would lie further from the edge than the band was followed, so the conductivity mass and the polaron's mass are rough. None of these numbers for the holes counts as a value, since in some directions their band turns back short of the energy at which its mass is fitted, so that the fitted masses jump from one direction to the next.", "Each band within 0.12 eV of an edge is calculated out to 0.4 Å⁻¹ from it, and interpolated smoothly between the calculated directions. The conductivity mass is from the carriers' mean squared speed in those bands, by Boltzmann's weights. Their kT is set to two fifths of the phonons' energy, so that a parabolic band's current would be carried at that energy.", "For the coupling and the range of masses, a band is taken as a parabola in each direction, which understates α and the polaron's mass where it flattens further out. Where it doesn't reach the phonons' energy, the parabola is fitted where it comes nearest to that, and is rough. In the coupling, a split-off band counts by its Boltzmann factor at 300 K, or is left out if it's over 0.04 eV away and flat in some direction. A polaron's mass is the conductivity mass times the factor that Feynman's whole solution gives for the ellipsoid that best fits its band.", "The remaining notes are on the crystal's structure and ground state.", "The crystal's relaxation began in space group I-4 with 30 atoms in the primitive cell, and ended within 0.03 Å of the higher symmetry of space group I-42m."]}, "run_times": {"this_property": ["r²SCAN DFPT Γ-point phonons, permittivity and Born charges with their ground state (30 atoms, 3×3×3 k-mesh, further k-points of its own for the field's response): 64 s on 16 vCPUs (AMD EPYC).", "r²SCAN single point with band energies, 2 runs (30 atoms, 3×3×3 k-mesh): 14 s (bands at 49 k-points) and 54 s (bands at 197 k-points) on 16 vCPUs (AMD EPYC).", "r²SCAN single point with band energies (30 atoms, 3×3×3 k-mesh, bands at 1 k-point): 13 s on 4 vCPUs (AMD EPYC).", "Together these used 36 vCPU-minutes."]}}